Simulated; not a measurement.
{"formula": "Ba3Mn2ZrO9", "space_group": "P6_3/mmc", "property": "electronic permittivity and Born charges", "method": {"name": "HSE06 perturbation theory, with the ions held, on the structure from r²SCAN+U (U = 1.7 eV on Mn), in its magnetic order", "program": "dft", "known_error": "In our tests of HSE06 on 15 magnetic insulators, beside four in which it gave no value or didn't finish, the electronic permittivity was typically 6% from the measured one, and no crystal's mean error was much over 10%, except in two compounds of Eu, whose values were 20 and 51% too high."}, "notes": ["The indices and the reflectance, at normal incidence, hold well below the gap and above the vibrations, and the polarisability is by Clausius and Mossotti's relation. A single permittivity is a mean over directions, and the single index and the reflectance follow from the mean electronic permittivity. The principal indices are listed lowest first, and the birefringence is their spread.", "Tensors have x along a and y in the plane of a and b, and a Born tensor is that of the atom at its site's listed position, with a row for each direction of the field. An element's sites are numbered in the structure's order.", "The structure's stability wasn't tested in HSE06.", "The remaining notes are on the crystal's structure and ground state.", "In our tests on oxides, the gap in r²SCAN with a U missed measured ones by 0.5 eV on average, and was about as often too wide as too narrow.", "r²SCAN+U can choose the wrong magnetic order, or give one to a crystal that really has none."], "structure": {"cell": {"a": 5.741, "c": 14.043}, "sites": [["Ba", "2b", 0, 0, 0.25], ["Ba", "4f", "1/3", "2/3", 0.0951], ["Mn", "4f", "1/3", "2/3", 0.6591], ["Zr", "2a", 0, 0, 0], ["O", "6h", 0.5219, 0.0438, 0.25], ["O", "12k", 0.1728, 0.3456, 0.5849]], "relaxed_in": "r²SCAN+U (U = 1.7 eV on Mn)", "starting_structure": "a guess, made by putting other elements into another crystal's structure, and relaxing or resizing it with learned potentials"}, "values": {"electronic_permittivity": 4.97, "refractive_index": 2.23, "principal_refractive_indices": [2.179, 2.179, 2.326], "birefringence": 0.147, "reflectance_below_the_gap": 0.145, "electronic_polarisability_Å3_per_formula_unit": 27.2, "electronic_permittivity_tensor": [[4.75, 0, 0], [0, 4.75, 0], [0, 0, 5.41]], "born_charges_e": [{"site": "Ba1", "mean": 2.68, "tensor": [[2.82, 0, 0], [0, 2.82, 0], [0, 0, 2.39]]}, {"site": "Ba2", "mean": 2.93, "tensor": [[3.0, 0, 0], [0, 3.0, 0], [0, 0, 2.8]]}, {"site": "Mn", "mean": 4.15, "tensor": [[3.55, 0, 0], [0, 3.55, 0], [0, 0, 5.37]]}, {"site": "Zr", "mean": 6.89, "tensor": [[6.73, 0, 0], [0, 6.73, 0], [0, 0, 7.19]]}, {"site": "O1", "mean": -2.16, "tensor": [[-1.37, 0, 0], [0, -2.51, 0], [0, 0, -2.59]]}, {"site": "O2", "mean": -2.88, "tensor": [[-1.73, 0, 0], [0, -3.88, -1.47], [0, -1.81, -3.02]]}]}, "ground_state": {"method": "r²SCAN+U", "program": "dft", "energy_above_hull_meV_per_atom": 1, "magnetic_order": "antiferromagnetic"}, "run_times": {"this_property": ["HSE06 single point (30 atoms, 18 k-points, spin-polarised): 80 s on 16 vCPUs (Intel Xeon).", "HSE06 DFPT permittivity and Born charges with their ground state (30 atoms, 18 k-points, further k-points of its own for the field's response, spin-polarised): 9.9 min on 32 vCPUs (Intel Xeon).", "Together these used 5.6 vCPU-hours."]}}